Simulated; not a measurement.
{"formula": "Zr6GaSn2", "space_group": "P-62m", "property": "Mössbauer parameters", "of": {"nucleus": "119Sn"}, "method": {"name": "r²SCAN", "program": "dft", "known_error": "In our tests its isomer shifts missed 27 measured ones by 0.12 mm/s on average, and its splittings were typically a quarter off, and too large for tin(II)."}, "notes": ["The parameters are for atoms at rest. Velocities are for the γ ray of 23.87 keV. The splitting has the sign of eQVzz, for the excited level's tabulated quadrupole moment Q of −132 mb (Stone, IAEA, INDC(NDS)-0833, 2021).", "The isomer shift is against CaSnO₃ or SnO₂, from the density at the nucleus by a straight line that is fitted to the measured shifts of 27 sites. How well it ranks similar crystals hasn't been tested.", "Spin–orbit coupling is left out, which can move the gradients at and beside Sn. In our tests it moved some heavy elements' by next to nothing, and Bi's in Bi₂Se₃ by over half."], "structure": {"cell": {"a": 7.753, "c": 3.849}, "sites": [["Zr", "3f", 0.3982, 0, 0], ["Zr", "3g", 0.7523, 0, 0.5], ["Ga", "1a", 0, 0, 0], ["Sn", "2d", "1/3", "2/3", 0.5]], "relaxed_in": "r²SCAN", "starting_structure": "a calculated one from the Open Quantum Materials Database"}, "values": {"sites": {"Sn": {"isomer_shift_mm_per_s": 1.7, "quadrupole_splitting_mm_per_s": -0.93, "Vzz_1e21_V_per_m2": 11.2, "asymmetry": 0, "Vzz_axis": "along c"}}}, "ground_state": {"method": "r²SCAN", "program": "dft", "energy_above_hull_meV_per_atom": 0, "magnetic_order": "none"}, "notes_on_the_results": {"notes": ["By Löwdin's projections, Sn's valence shell holds 1.34 s and 3.22 p electrons, of which the p orbital along the axis of Vzz holds 0.99 electrons, and the two across it 1.12 each on average. These counts move charge from anions to cations, so they compare only between sites with like neighbours, and to about 0.03 electron. In our tests an imbalance of under 0.2 electron followed the gradient poorly. In a few test crystals an s electron was worth about +3.6 mm/s of shift, and a p electron −0.4."]}, "run_times": {"this_property": ["r²SCAN single point with electric field gradients (9 atoms, 2,541 k-points): 19 s on 16 vCPUs (AMD EPYC).", "r²SCAN single point with electric field gradients (9 atoms, 1,088 k-points): 35 s on 4 vCPUs (AMD EPYC).", "r²SCAN single point (9 atoms, 637 k-points): 33 s on 4 vCPUs (AMD EPYC).", "Together these used 9.6 vCPU-minutes."]}}